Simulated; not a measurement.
{"formula": "CaCu2S2", "space_group": "P-3m1", "property": "point defect", "of": {"defect": "F on S's site"}, "method": {"name": "r²SCAN supercell at one k-point, searched from several starting structures in PBEsol, corrected for its size, and set against HSE06's band edges", "program": "VASP 6.6.1, with our DFT code for the band edges and the permittivity, and pydefect 0.10.1 for the correction", "known_error": "Twenty donors' levels were 0.15 eV from measured ones on average, but the seven deeper than 0.1 eV were 0.4 off and the worst 1.4; formation energies were 0.5 eV off for Schottky and Frenkel pairs, nearly all in halides, and a like calculation of neutral oxygen vacancies was 0.8 eV off."}, "notes": ["Charges from +1 to −1 were calculated, in a supercell of 60 atoms whose images lie 10.1 Å apart. There, at one mean-value k-point, away from Γ, VASP relaxed twelve defect structures with PBEsol, and then, with r²SCAN, the best at each charge that the defect held. A relaxation stops, often at its first step in the second functional, once it is predicted to gain under 4 meV more in the first or 8 meV in the second, and that gain is counted. One that runs out of steps may have up to 50 meV left. The size correction (after Kumagai and Oba) uses a static permittivity of 12.3 to 13.0 by axis.", "F₂ is taken as no richer than at 1000 K and 1 bar, and all else is at 0 K.", "The remaining notes are on the crystal's structure and ground state.", "r²SCAN puts Cu's and Ag's filled d levels too high, so such a compound's gap is typically 0.6 to 1.1 eV too narrow, and can close."], "caution": "Some of these results are doubtful; see the notes after them.", "values": {"host_band_gap_eV": 2.42, "stable_charges": [1, -1], "transition_levels": [{"charges": "+1/-1", "above_valence_band_eV": 1.74, "below_conduction_band_eV": 0.68}], "formation_energy_with_fermi_level_at_valence_band_top_eV": {"+1": 0.67, "0": 2.62, "-1": 4.15}, "formation_energy_with_fermi_level_in_mid_gap_eV": 1.88, "growth_for_these_energies": {"favours_the_defect": "most", "chemical_potentials_from_elements_at_0_K_eV": {"F": -4.24, "S": -0.67}, "in_equilibrium_with": ["the phases into which the crystal would decompose, in its place", "elemental Cu", "solid CaS from the Materials Project", "solid Cu₃S₂ (structure by analogy)", "solid CaF₂ from the Materials Project"]}, "capture_of_a_carrier": {"charge_before": -1, "captures": "hole", "zero_phonon_line_eV": 1.54, "relaxation_energy_eV": 0.51, "mean_phonon_energy_meV": 21, "huang_rhys_factor": 24.0, "classical_barrier_to_nonradiative_capture_eV": 0.51, "emission_peak_if_radiative_eV": 1.02, "emission_width_at_300_K_eV": 0.39}}, "structure": {"cell": {"a": 3.894, "c": 6.506}, "sites": [["Ca", "1a", 0, 0, 0], ["Cu", "2d", "1/3", "2/3", 0.3744], ["S", "2d", "1/3", "2/3", 0.7412]], "relaxed_in": "r²SCAN", "starting_structure": "a measured one from the Crystallography Open Database"}, "ground_state": {"method": "r²SCAN", "program": "our DFT code", "energy_above_hull_meV_per_atom": 17, "magnetic_order": "none"}, "notes_on_the_results": {"notes": ["Aligned by the mean electrostatic potential, HSE06's valence-band top lies 0.69 eV below r²SCAN's, and its conduction-band bottom 0.10 eV above r²SCAN's, whose gap is 1.63 eV with the supercell's settings. Unless it is said below, a deep level stays put while those edges move, so its depth changes by that edge's shift.", "The level (+1/−1) takes more than one electron at once (negative U), and there the charge 0 lies 0.21 eV higher.", "At a charge of +1, it has 3 Ca at 2.30 Å, where S had 4 Cu at 2.37 Å and 3 Ca at 2.81 Å (of which 4 Cu are now 3.40 to 3.48 Å away), and lies 0.8 Å off the site, and 3 Cu atoms have moved 0.7 Å away from the defect's site. At a charge of −1, it has 3 Ca at 2.20 Å, where S had 4 Cu at 2.37 Å and 3 Ca at 2.81 Å (of which 4 Cu are now 3.06 to 3.37 Å away), and lies 1.4 Å off the site.", "These energies put the crystal 17 meV per atom above its competing phases of other formulas, which is within the functional's error, so it is taken as level with them, which narrows the chemical potentials' range or fixes them.", "At a charge of −1 the defect can capture a hole from the valence-band top, which frees 1.54 eV. The atoms then move, by 5.0 amu^½ Å in mass-weighted distance, and give 0.51 eV to phonons, so the emission peaks at 1.02 eV. Of that relaxation, 0.10 eV is the correction for the cell's size, mostly for the ions' polarisation beyond it. The motion and its forces are only those within the cell. By the forces that set off that motion, the phonons' mean energy is 21 meV, and so the Huang–Rhys factor is 24. That makes the band 0.25 eV wide at half its height in the cold, and 0.39 eV at 300 K. The two states' parabolas cross 0.51 eV up, which is the classical barrier to capture without light. Any error in HSE06's gap passes into these energies. This capture is at the level (0/−1), 1.54 eV above the valence-band top and 0.88 eV below the conduction-band bottom. That isn't among the levels above, since the state at a charge of 0 misses being stable by 0.21 eV where it comes nearest. In that state, with one unpaired electron and 53% of the atoms' spin on four Cu and one F, it has 3 Ca at 2.24 Å, where S had 4 Cu at 2.37 Å and 3 Ca at 2.81 Å (of which 4 Cu are now 3.11 to 3.21 Å away), and lies 1.1 Å off the site. Stiff modes rule the phonons' mean energy, so the Huang–Rhys factor is a lower bound. In our tests in GaN, this method's emission peaks were 0.15 to 0.9 eV too low.", "Only the nearest neighbours are listed, so longer bonds may be left out. HSE06 often makes so wide a gap too narrow, by a few tenths of an eV or, in the widest, by over 2 eV, so levels may lie further from one edge or both than is given, and one just inside the true gap may be missed. The edges' error also passes into the formation energies of charged states, and of those with a shallow or localised carrier.", "The remaining notes are on the crystal's structure and ground state.", "Only estimates put some other structures of this formula higher, so one may still be lower. They rest partly on a stored DFT result in our DFT code's r²SCAN+rVV10, shifted by a fit to the scale of our DFT code's r²SCAN, and partly on a structure that a learned potential relaxed, and DFT didn't."]}, "run_times": {"this_property": ["Our DFT code, r²SCAN single point (5 atoms, 144 k-points): 5 s on 4 vCPUs (AMD EPYC).", "Our DFT code, HSE06 single point with band energies (5 atoms, 144 k-points, bands at 2 k-points): 21 s on 16 vCPUs (AMD EPYC).", "Our DFT code, r²SCAN single point with band energies (5 atoms, 243 k-points, bands at 4 k-points): 5 s on 4 vCPUs (AMD EPYC).", "Our DFT code, r²SCAN DFPT Γ-point phonons, permittivity and Born charges with their ground state (5 atoms, 196 k-points, further k-points of its own for the field's response): 46 s on 4 vCPUs (AMD EPYC).", "pydefect, finite-size charge corrections, 12 runs: 2 to 3 s each on 4 vCPUs (AMD EPYC), summing to 28 s.", "Its runs, timed or not, include those on the perfect crystal, and any on an element, but not those behind its hull of competing phases."]}}